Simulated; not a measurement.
{"formula": "Ca2RuIrGe2", "space_group": "Ibam", "property": "optical response and colour of a metal", "method": {"name": "r²SCAN", "program": "dft", "known_error": "In our tests on 21 metals, its reflectance near 633 nm missed the measured one by 4 percentage points in the median, but by 19 to 28 in copper, TiN and AuAl₂, and in an earlier test by 38 in VN."}, "notes": ["The spectrum is that of independent particles, without local fields or spin–orbit coupling. The free electrons' damping isn't calculated, but taken as 0.1 eV. The transitions between bands are smeared by 0.1 eV, and their lifetimes, which would smooth peaks and dips, are left out.", "A reflectance is a flat surface's at normal incidence, and the colour is that of its mirror reflection in daylight. They and ε are means over polarisations. The film is free-standing and has that mean ε, and the sunlight is AM1.5G. The sphere is far smaller than the wavelength, and a value for a range is a mean over photon energy. The dip is the lowest clear local minimum from 390 to 750 nm, and its place is only rough.", "The lowest plasmon is taken as the first energy at which ε₁ rises through zero with an ε₂ under 2, or under 5 if that zero is sharp. The strongest peak of energy loss can lie far higher. Over 8 eV ε₁ often grazes zero, so the plasmon can be many eV wide, and another zero could have counted. Its energy hasn't been tested against measurement."], "structure": {"cell": {"a": 6.032, "b": 13.479, "c": 6.029}, "sites": [["Ca", "8j", 0.2462, 0.3407, 0], ["Ru", "4a", 0, 0, 0.25], ["Ir", "4b", 0.5, 0, 0.25], ["Ge", "8j", 0.2431, 0.0967, 0]], "relaxed_in": "r²SCAN", "starting_structure": "a calculated one from the Alexandria database"}, "values": {"unscreened_plasma_energy_of_free_electrons_eV": 2.62, "least_unscreened_plasma_energy_over_polarisations_eV": 1.71, "polarisation_of_plasmon_and_onset": "along a", "lowest_plasmon_eV": 14.61, "interband_onset_eV": null, "reflectance_percent": {"450 nm": 37, "550 nm": 45, "633 nm": 51, "650 nm": 51}, "permittivity_at_633_nm": {"ε1": 3.5, "ε2": 17}, "dip_in_reflectance": {"wavelength_nm": 470, "reflectance_percent": 36}, "interband_ε2": {"0.5 eV": 4.4, "0.75 eV": 1.9, "1 eV": 9.9, "1.25 eV": 29, "1.5 eV": 23, "2 eV": 17, "3 eV": 12, "5 eV": 7.3}, "colour_CIELAB": {"L*": 73, "a*": 4, "b*": 10, "C*": 10}, "sunlight_absorbed_by_an_opaque_piece_percent": 53, "daylight_through_a_10_nm_film_percent": 32, "width_of_hyperbolic_range_eV": 0.0, "absorption_of_a_small_sphere_in_water_um2_per_um3": {"400 to 700 nm": 17, "700 to 1350 nm": 4.1}, "mean_interband_ε2_from_800_to_2500_nm": 14}, "ground_state": {"method": "r²SCAN", "program": "dft", "energy_above_hull_meV_per_atom": 9, "magnetic_order": "none"}, "notes_on_the_results": {"notes": ["The free electrons' plasma energy is 2.62 eV (3.0 along a, 1.7 along b and 2.9 along c). The plasmon is given for light polarised along a, where the crystal conducts best. That polarisation's ε₁ first rises through zero at 0.64 eV, but with an ε₂ of 5.5 that is too damped to count as a plasmon. The lowest zero that is sharp, or has little loss, is the plasmon at 14.61 eV. By axis, the lowest plasmons are: none under 8 eV (a zero at 0.64 eV is too damped) along a, 7.09 eV (a zero at 0.55 eV is too damped) along b and none under 8 eV (a zero at 0.63 eV is too damped) along c.", "Up to 8 eV, the mean ε₂ of the transitions between bands has local peaks of 29 at 1.3 eV and 5.9 at 7.5 eV. For light polarised along a, the ε₂ of the transitions between bands is already over 1 at 0.3 eV, the lowest energy that is looked at, so no onset is given. A clear window, in which it stays under 1 just above the plasmon, is looked for only where the plasmon lies under 5 eV.", "At 633 nm, by axis, ε is 7.6 + 20i along a, −3.9 + 10i along b and 6.7 + 21i along c. Depending on the polarisation, it reflects 50% along a, 52% along b and 50% along c, a contrast of 3 points by the unrounded values.", "Between 0.5 and 5 eV, a small sphere of it in water absorbs with its most prominent peak at 2.44 eV, where its cross-section for each volume is 21 μm² per μm³ and ε is 0.75 + 5.3i for the polarisation that absorbs most. By 5 eV that cross-section has risen further, to 53. The sphere's plasmon needs ε₁ near −3.5 and a small ε₂.", "From 2.99 eV to 3.99 eV, ε₁ is negative for one polarisation and positive for another, and that is the widest of several such stretches. But to count as hyperbolic it has to be larger in size than ε₂ in both, and no such range is 0.05 eV wide. Within that stretch it comes nearest at 3.44 eV, where ε is −3.7 + 11i along a, 6.7 + 4.8i along b and −3.8 + 9.4i along c."]}, "run_times": {"this_property": ["r²SCAN single point with independent-particle optics (12 atoms, 245 k-points, 193 bands, k·p interpolation between the k-points): 2.4 min on 4 vCPUs (AMD EPYC)."]}}